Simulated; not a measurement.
{"formula": "Sr2CaAlGe2", "space_group": "Ibam", "property": "electric field gradients and quadrupole couplings", "method": {"name": "r²SCAN", "program": "dft", "known_error": "In our tests on 74 crystals, none a known magnet or with a U, 83 quadrupole couplings lay typically 10% from the measured ones, but small ones can be far off, and in four salts with nearly degenerate d orbitals Fe's Mössbauer splittings were mostly 1.6 to 3 times too large."}, "notes": ["The gradients are for atoms at rest. Vzz is the tensor's principal value of largest size. A coupling is the size of eQVzz/h, for the isotope's tabulated quadrupole moment Q (Stone, IAEA, INDC(NDS)-0833, 2021).", "The gradients are those of the magnetic state, whose order, uneven filling of the orbitals or slight distortion can give a site a gradient or an asymmetry that the structure's symmetry forbids. Where it makes a site's atoms differ, the largest is given. An NQR line leaves out the hyperfine field of that order, which would split it."], "caution": "Some of these results are doubtful; see the notes after them.", "values": {"sites": {"Sr": {"Vzz_1e21_V_per_m2": -5.81, "asymmetry": 0.2, "isotope": "87Sr", "quadrupole_coupling_size_MHz": 42.9, "highest_NQR_line_MHz": 7.12}, "Ca": {"Vzz_1e21_V_per_m2": 1.94, "asymmetry": 0.71, "isotope": "43Ca", "quadrupole_coupling_size_MHz": 1.92, "highest_NQR_line_MHz": 0.389}, "Al": {"Vzz_1e21_V_per_m2": -0.4, "asymmetry": 0.24, "Vzz_axis": "along b", "isotope": "27Al", "quadrupole_coupling_size_MHz": 1.42, "highest_NQR_line_MHz": 0.422}, "Ge": {"Vzz_1e21_V_per_m2": -7.48, "asymmetry": 0.28, "isotope": "73Ge", "quadrupole_coupling_size_MHz": 35.4, "highest_NQR_line_MHz": 5.87}}}, "structure": {"cell": {"a": 7.535, "b": 13.826, "c": 6.696}, "sites": [["Sr", "8j", 0.1745, 0.3179, 0], ["Ca", "4a", 0, 0, 0.25], ["Al", "4b", 0.5, 0, 0.25], ["Ge", "8j", 0.2118, 0.5926, 0]], "relaxed_in": "r²SCAN", "starting_structure": "a calculated one from the Alexandria database"}, "ground_state": {"method": "r²SCAN", "program": "dft", "energy_above_hull_meV_per_atom": 117, "magnetic_order": "ferromagnetic", "kind_of_order_is_decided_in_this_method": false}, "notes_on_the_results": {"notes": ["By Löwdin's projections, Al's p orbital along the axis of Vzz holds 0.69 electrons, and the two across it 0.63 each on average. These counts move charge from anions to cations, so they compare only between sites with like neighbours, and to about 0.03 electron. In our tests an imbalance of under 0.2 electron followed the gradient poorly.", "At Sr, Ca and Ge, a coarser mesh of k-points may change the gradient by up to a quarter, or by 0.04 × 10²¹ V/m² where it is small.", "The remaining notes are on the crystal's structure and ground state.", "The magnetic order is undecided, since a rougher run with opposed spins, which are slight within the atomic spheres, ended near or below parallel spins and wasn't followed up. DFT often gives a metal weak moments that the real one lacks, so this one's may not be real."]}, "run_times": {"this_property": ["r²SCAN single point with electric field gradients, 2 runs (12 atoms, spin-polarised): 41 s (256 k-points) and 74 s (600 k-points) on 16 vCPUs (AMD EPYC).", "r²SCAN single point (12 atoms, 256 k-points, spin-polarised): 57 s on 16 vCPUs (AMD EPYC).", "Together these used 46 vCPU-minutes."]}}